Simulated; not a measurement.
{"formula": "C19H15ClN2O", "space_group": "P-1", "property": "effective masses", "method": {"name": "r²SCAN+rVV10 without spin–orbit coupling or phonons, as the bare bands' conductivity masses, averaged over each edge's carriers at 300 K", "program": "The DFT code and BoltzTraP2 26.3.1"}, "notes": ["A carrier's mass is the harmonic mean over directions.", "The distance to the next band is the least at one k-point, among the states within 0.1 eV of the edge.", "A density-of-states mass gives the effective density of states at 300 K, and can lie under the conductivity mass where a band isn't parabolic.", "Values are capped at 50 mₑ. A heavier mass is only rough, and the interpolation's noise can make it far too light.", "Coordinates of k are in the reciprocal axes of the conventional cell.", "The remaining notes are on the crystal's structure and ground state.", "In a crystal of molecules, the gap in r²SCAN+rVV10 was typically 35 to 45% narrower than by G₀W₀ in our tests."], "values": {"electron_mass_mₑ": 7.6, "electron_masses_by_direction_mₑ": {"at 5° from a": 3.1, "at 5° from b": 14, "normal to the ab plane": "over 50"}, "electron_density_of_states_mass_mₑ": 5.8, "effective_density_of_conduction_states_at_300_K_per_cm3": 3.5e+20, "conduction_bottom_at": "zone-boundary point k = (0.5, −0.5, 0.5)", "distance_to_the_next_conduction_band_eV": 0.02, "hole_mass_mₑ": 15, "hole_masses_by_direction_mₑ": {"at 17° from [10−1]": 6.7, "at 12° from b": 29, "at 35° from [101]": "over 50"}, "hole_density_of_states_mass_mₑ": 9.2, "effective_density_of_valence_states_at_300_K_per_cm3": 7e+20, "valence_top_at": "zone-boundary point k = (0.5, −0.5, 0)", "distance_to_the_next_valence_band_eV": 0.01}, "structure": {"cell": {"a": 5.839, "b": 8.156, "c": 15.855, "alpha": 99.93, "beta": 92.48, "gamma": 99.91}, "sites": [["C", "2i", 0.007, 0.159, 0.3418], ["C", "2i", 0.0597, 0.7363, 0.591], ["C", "2i", 0.1256, 0.0105, 0.3338], ["C", "2i", 0.1828, 0.6245, 0.6268], ["C", "2i", 0.1811, 0.6686, 0.7133], ["C", "2i", 0.2154, 0.8759, 0.1975], ["C", "2i", 0.2388, 0.2131, 0.6741], ["C", "2i", 0.226, 0.7097, 0.0501], ["C", "2i", 0.2756, 0.1569, 0.5877], ["C", "2i", 0.3197, 0.0148, 0.2714], ["C", "2i", 0.3171, 0.1244, 0.9561], ["C", "2i", 0.3312, 0.8346, 0.1198], ["C", "2i", 0.3468, 0.6675, 0.9787], ["C", "2i", 0.3529, 0.6534, 0.3966], ["C", "2i", 0.4115, 0.336, 0.7249], ["C", "2i", 0.3882, 0.5991, 0.3108], ["C", "2i", 0.4248, 0.2493, 0.0235], ["C", "2i", 0.44, 0.0827, 0.8852], ["C", "2i", 0.4776, 0.2239, 0.5531], ["H", "2i", 0.0233, 0.7389, 0.5241], ["H", "2i", 0.0484, 0.6458, 0.0527], ["H", "2i", 0.1474, 0.0597, 0.5479], ["H", "2i", 0.1395, 0.0607, 0.9586], ["H", "2i", 0.1894, -0.0028, 0.3976], ["H", "2i", 0.2628, 0.525, 0.593], ["H", "2i", 0.2501, 0.6225, 0.7669], ["H", "2i", 0.1956, 0.5996, 0.423], ["H", "2i", 0.2656, 0.5705, 0.9252], ["H", "2i", 0.2548, 0.506, 0.2707], ["H", "2i", 0.3623, 0.1375, 0.2519], ["H", "2i", 0.3876, 0.3761, 0.7921], ["H", "2i", 0.3538, -0.0137, 0.8325], ["H", "2i", 0.4794, 0.9875, 0.3001], ["H", "2i", 0.5025, 0.1798, 0.486], ["O", "2i", 0.0664, 0.8006, 0.7336], ["N", "2i", 0.0181, 0.7903, 0.2125], ["N", "2i", 0.037, 0.1466, 0.7075], ["Cl", "2i", 0.2713, 0.3006, 0.1129]], "relaxed_in": "r²SCAN+rVV10", "starting_structure": "a measured one from the Crystallography Open Database"}, "ground_state": {"method": "r²SCAN+rVV10", "program": "dft", "energy_above_hull_meV_per_atom": 274, "magnetic_order": "none"}, "notes_on_the_results": {"notes": ["The conduction band comes within 0.02 eV of its bottom at the zone-boundary point k = (0.5, −0.5, 0) too.", "Electrons, whose edge lies at the zone-boundary point k = (0.5, −0.5, 0.5): 3.14 mₑ at 5° from a, 14.0 at 5° from b and 160 normal to the ab plane, with a harmonic mean of 7.57. Their band comes within 0.02 eV of that edge at the zone-boundary point k = (0.5, −0.5, 0), where the gap counts as direct. Their density-of-states mass, with all bands and valleys, is 5.82 mₑ. At the edge's own wavevector, the next band lies 0.16 eV higher. Among the states within 0.1 eV of the edge, that vertical distance falls to about 0.02 eV.", "Holes, whose edge lies at the zone-boundary point k = (0.5, −0.5, 0): 6.73 mₑ at 17° from [10−1], 29.0 at 12° from b and 77 at 35° from [101], with a harmonic mean of 15.3. Their density-of-states mass, with all bands and valleys, is 9.19 mₑ. At the edge's own wavevector, the next band lies 0.11 eV lower. Among the states within 0.1 eV of the edge, that vertical distance falls to about 0.01 eV.", "The remaining notes are on the crystal's structure and ground state.", "Its volume ends 8% smaller than in the measured structure from which it began. The calculation leaves out thermal and zero-point expansion."], "on_the_method": {"known_error": "We have no test on crystals of molecules or on bands as narrow as its electrons' and holes', whose masses depend strongly on the functional, and whose real carriers often hop as small polarons."}}, "run_times": {"this_property": ["r²SCAN+rVV10 single point with band energies, 4 runs (76 atoms, 18 k-points): from 41 s (bands at 43 k-points) to 2.5 min (bands at 320 k-points) on 16 vCPUs (Intel Xeon), summing to 6.4 min.", "BoltzTraP2, band interpolation and Boltzmann transport (76 atoms, 4 bands, 168 irreducible k-points): 2 s on 4 vCPUs (Intel Xeon).", "Together these used 1.7 vCPU-hours."]}}